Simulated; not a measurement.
{"formula": "La3Sb", "space_group": "Pm-3m", "property": "Mössbauer parameters", "of": {"nucleus": "121Sb"}, "method": {"name": "r²SCAN+rVV10", "program": "dft", "known_error": "In our tests its isomer shifts missed 16 measured ones by 0.5 mm/s on average, and its quadrupole couplings missed 83 measured ones of various elements, three of them Sb's, by 10% in the median."}, "notes": ["The parameters are for atoms at rest. Velocities are for the γ ray of 37.13 keV.", "The isomer shift is against InSb, from the density at the nucleus by a straight line that is fitted to the measured shifts of 16 sites. In our tests that line put InSb itself at +0.47 mm/s, and not at zero. How well it ranks similar crystals hasn't been tested.", "The values leave out spin–orbit coupling."], "caution": "The crystal's structure or ground state is in some doubt; see the notes after the results.", "values": {"sites": {"Sb": {"isomer_shift_mm_per_s": 1.68, "quadrupole_coupling_mm_per_s": 0}}}, "structure": {"cell": {"a": 4.972}, "sites": [["La", "3c", 0, 0.5, 0.5], ["Sb", "1a", 0, 0, 0]], "relaxed_in": "r²SCAN+rVV10", "starting_structure": "a calculated one from the Alexandria database"}, "ground_state": {"method": "r²SCAN+rVV10", "program": "dft", "energy_above_hull_meV_per_atom": 73, "magnetic_order": "none"}, "notes_on_the_results": {"notes": ["By Löwdin's projections, Sb's valence shell holds 1.49 s and 3.67 p electrons. These counts move charge from anions to cations, so they compare only between sites with like neighbours, and to about 0.03 electron. In a few test crystals an s electron was worth about −19 mm/s of shift, and a p electron +1.", "The remaining notes are on the crystal's structure and ground state.", "Another structure of this formula, one built by analogy with a form of Y₃Sb, in space group P4_2/n, lies 45 meV per atom below the crystal."]}, "run_times": {"this_property": ["r²SCAN+rVV10 single point with electric field gradients (4 atoms, 8,788 k-points): 11 s on 16 vCPUs (Intel Xeon).", "r²SCAN+rVV10 single point with electric field gradients (4 atoms, 3,456 k-points): 28 s on 4 vCPUs (Intel Xeon).", "r²SCAN+rVV10 single point (4 atoms, 2,048 k-points): 25 s on 4 vCPUs (Intel Xeon).", "Together these used 6.5 vCPU-minutes."]}}